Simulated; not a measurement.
{"formula": "CdNiSnO4", "space_group": "Imma", "property": "magnetic ordering temperature, exchange couplings and magnons", "method": {"name": "r²SCAN+U (U = 2.4 eV on Ni) fit to collinear orders' energies, with a classical Monte Carlo", "program": "The DFT code and UppASD 6.0.2", "known_error": "On oxides and fluorides with a U it was mostly too low, and came within a quarter of the measured ordering temperature for 7 of 9 in our first test but only 1 of 11 in a second, where it gave 0.1 to 2 times the measured one, and it was far too high for a ferromagnetic iodide."}, "notes": ["The couplings are from the energies of collinear orders, with the relaxed crystal held. 15 runs were made, in cells of up to 28 atoms. The k-meshes have 30 to 64 points.", "The magnons are from linear spin-wave theory without anisotropy.", "The Curie–Weiss temperature is much rougher than an ordering temperature, and can have the wrong sign where couplings compete.", "A coupling's neighbours are the number of such pairs that an atom of its first site has, on average.", "With the same couplings, quantum spins S would have mean-field and Curie–Weiss temperatures (S + 1)/S times as large as these classical ones.", "With a U the couplings and magnons may still be too strong. Classical spins order too low, which can hide that in the temperature.", "The values leave out spin–orbit coupling.", "The remaining notes are on the crystal's structure and ground state.", "In our tests on oxides of divalent Mn or Ni, the gap in r²SCAN with a U was mostly too narrow, by up to 1.8 eV.", "r²SCAN+U can choose the wrong magnetic order, or give one to a crystal that really has none."], "values": {"neel_temperature_K": 15, "mean_field_temperature_K": 23, "curie_weiss_temperature_K": -11, "model_keeps_the_order": true, "magnon_bandwidth_meV": 11, "fastest_magnon_speed_km_per_s": 3.0, "slowest_magnon_speed_km_per_s": 1.5, "mean_spins_with_what_they_induce_μB": {"Ni": 2.0}, "chief_couplings": [{"pair": "Ni–Ni", "distance_Å": 3.12, "neighbours": 2, "spins": "parallel", "J_meV": 1.68}, {"pair": "Ni–Ni", "distance_Å": 5.46, "neighbours": 4, "spins": "opposed", "J_meV": 0.05}, {"pair": "Ni–Ni", "distance_Å": 6.23, "neighbours": 2, "spins": "parallel", "J_meV": -0.62}, {"pair": "Ni–Ni", "distance_Å": 6.29, "neighbours": 4, "spins": "opposed", "J_meV": -0.95}, {"pair": "Ni–Ni", "distance_Å": 6.29, "neighbours": 4, "spins": "opposed", "J_meV": -0.21}, {"pair": "Ni–Ni", "distance_Å": 6.38, "neighbours": 2, "spins": "parallel", "J_meV": -0.31}, {"pair": "Ni–Ni", "distance_Å": 7.1, "neighbours": 4, "spins": "parallel", "J_meV": 0.02}]}, "structure": {"cell": {"a": 6.232, "b": 6.38, "c": 8.86}, "sites": [["Cd", "4e", 0, 0.25, 0.638], ["Ni", "4c", 0.25, 0.25, 0.25], ["Sn", "4a", 0, 0, 0], ["O", "8h", 0, 0.0332, 0.2287], ["O", "8i", 0.2196, 0.25, 0.0091]], "relaxed_in": "r²SCAN+U (U = 2.4 eV on Ni)", "starting_structure": "a calculated one from the Alexandria database"}, "ground_state": {"method": "r²SCAN+U", "program": "dft", "energy_above_hull_meV_per_atom": 0, "magnetic_order": "antiferromagnetic"}, "notes_on_the_results": {"notes": ["They are fitted to E = −Σ J e·e over pairs of unit vectors, so a positive J favours parallel spins. There are 7 couplings, out to 7.1 Å, which take in those of longer bonds. The fit misses the energies by 0.01 meV per spin, where those energies span 8.1 meV per spin.", "All of one atom's couplings add up to: Ni +6.01 meV. In such a sum each counts as positive where it favours this order. In the model, parallel spins lie 4.5 meV per spin above this order, with the structure held.", "In the model this order is stable against every small turn, so no spiral, canting or other order lies lower."]}, "run_times": {"this_property": ["r²SCAN+U single point, 5 runs (spin-polarised): from 21 s (14 atoms, 4×4×4 k-mesh) to 52 s (28 atoms, 36 k-points) on 4 vCPUs (Intel Xeon), summing to 3.0 min.", "r²SCAN+U single point, 10 runs (28 atoms, 30 k-points, spin-polarised): 7 to 33 s each on 16 vCPUs, summing to 3.2 min.", "UppASD, classical Heisenberg Monte Carlo temperature scan with the model's ground state and spin waves (4 spins and 44 couplings per cell, supercells of some thousands of spins): 16 s on 16 vCPUs (Intel Xeon).", "Together these used 67 vCPU-minutes."]}}